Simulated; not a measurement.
{"formula": "NbPd9Sn2", "space_group": "P4/mmm", "property": "electric field gradients and quadrupole couplings", "method": {"name": "r²SCAN", "program": "our DFT code", "known_error": "In our tests on 74 crystals, 83 quadrupole couplings of various elements lay typically 10% from the measured ones, and within 25% four times in five, though small ones can be far off."}, "notes": ["The gradients are for atoms at rest. Vzz is the tensor's principal value of largest size. A coupling is the size of eQVzz/h, for the isotope's tabulated quadrupole moment Q (Stone, IAEA, INDC(NDS)-0833, 2021). A site's number counts its element's sites in the structure's order.", "Spin–orbit coupling is left out, which can move the gradients at and beside Sn. In our tests it moved some heavy elements' by next to nothing, and Bi's in Bi₂Se₃ by over half.", "At Pd1, Pd2, Pd3 and Pd4, a coarser mesh of k-points may change the gradient by up to a quarter, or by 0.04 × 10²¹ V/m² where it is small."], "caution": "Some of these results are doubtful; see the notes after them.", "values": {"sites": {"Nb": {"Vzz_1e21_V_per_m2": 1.21, "asymmetry": 0.0, "Vzz_axis": "along c", "isotope": "93Nb", "quadrupole_coupling_size_MHz": 9.35, "highest_NQR_line_MHz": 1.56}, "Pd1": {"Vzz_1e21_V_per_m2": -8.92, "asymmetry": 0.0, "isotope": "105Pd", "quadrupole_coupling_size_MHz": 142, "highest_NQR_line_MHz": 42.7}, "Pd2": {"Vzz_1e21_V_per_m2": -8.09, "asymmetry": 0.2, "isotope": "105Pd", "quadrupole_coupling_size_MHz": 129, "highest_NQR_line_MHz": 38.4}, "Pd3": {"Vzz_1e21_V_per_m2": -8.41, "asymmetry": 0.0, "isotope": "105Pd", "quadrupole_coupling_size_MHz": 134, "highest_NQR_line_MHz": 40.3}, "Pd4": {"Vzz_1e21_V_per_m2": -8.97, "asymmetry": 0.31, "isotope": "105Pd", "quadrupole_coupling_size_MHz": 143, "highest_NQR_line_MHz": 42.2}, "Sn": {"Vzz_1e21_V_per_m2": null}}}, "structure": {"cell": {"a": 3.975, "c": 11.977}, "sites": [["Nb", "1a", 0, 0, 0], ["Pd", "1c", 0.5, 0.5, 0], ["Pd", "2e", 0, 0.5, 0.5], ["Pd", "2h", 0.5, 0.5, 0.3291], ["Pd", "4i", 0, 0.5, 0.1586], ["Sn", "2g", 0, 0, 0.335]], "relaxed_in": "r²SCAN", "starting_structure": "a calculated one from the Alexandria database"}, "ground_state": {"method": "r²SCAN", "program": "our DFT code", "energy_above_hull_meV_per_atom": 7, "magnetic_order": "none"}, "notes_on_the_results": {"notes": ["In 10²¹ V/m², Vzz comes out as +0.29 (asymmetry 0.00) at Sn. That isn't given as a value, since it changes much with the k-points.", "By Löwdin's projections, Nb's d orbitals hold 3.99 electrons, and dxy + dx²−y² − (dxz + dyz)/2 − dz² is +0.08, with z along the axis of Vzz. These counts move charge from anions to cations, so they compare only between sites with like neighbours, and to about 0.03 electron. A positive imbalance makes Vzz more positive, but uneven p orbitals, which aren't counted, often outweigh it.", "The gradient at Pd1, Pd2, Pd3 and Pd4 is what is left of large parts that cancel. In our repeats of gradients over 0.3 × 10²¹ V/m² that passed our other checks, our DFT code's and VASP's sizes differed by over a quarter at 3 of 36 sites of Pd and 12 of 55 of Pt."]}, "run_times": {"this_property": ["Our DFT code, r²SCAN single point with electric field gradients (12 atoms, 972 k-points): 17 s on 16 vCPUs (AMD EPYC).", "Our DFT code, r²SCAN single point with electric field gradients (12 atoms, 486 k-points): 31 s on 4 vCPUs (AMD EPYC).", "Our DFT code, r²SCAN single point (12 atoms, 486 k-points): 47 s on 4 vCPUs (AMD EPYC).", "Together these used 9.7 vCPU-minutes."]}}